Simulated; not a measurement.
{"series": "The ions of MCl(C2H4), in the gas", "what_changes": "the central atom, M", "about": "These values are gathered from the members' own records, and the series may have further members that aren't given here. A pair of members is compared in the methods that have both. The methods disagree on it if two put it in opposite orders, each by more than any stated margin, and it's otherwise too close to tell if one is within that margin. Signs are counted likewise. A percentage is null where the mean size is within the margin. Agreement between methods doesn't show that they're right.", "quantities": [{"quantity": "the vertical ionisation energy, in eV", "methods_and_checks": ["Single points in PySCF, in a triple-zeta basis with diffuse functions (quadruple zeta for CCSD(T)), on ωB97X-D3(BJ) structures, with a shared spin–orbit shift and, unless the value is vertical, zero-point energy. A member may never have been made. The check that follows covers only the members that are marked as within it. On 24 measured vertical ionisation energies of transition metals' compounds (d⁰ and d¹⁰ halides and oxides, metallocenes and two carbonyls), ωB97M-V is off by a mean of 0.22 eV (2.3%), which passes the limit of 5% that was set beforehand, as do its trends."], "members": [{"member": "CuCl(C2H4)", "ωB97M-V": 9.51, "PBE0-D3(BJ)": 9.4, "r²SCAN-D4": 9.33, "B2GP-PLYP-D3(BJ)": 9.53, "CCSD(T)": 9.76}, {"member": "AgCl(C2H4)", "ωB97M-V": 9.5, "PBE0-D3(BJ)": 9.44, "r²SCAN-D4": 9.45, "B2GP-PLYP-D3(BJ)": 9.48, "CCSD(T)": 9.54}, {"member": "AuCl(C2H4)", "ωB97M-V": 9.7, "PBE0-D3(BJ)": 9.61, "r²SCAN-D4": 9.58, "B2GP-PLYP-D3(BJ)": 9.72, "CCSD(T)": 9.78}], "agreement": {"margin": 0.05, "all methods": {"on_each_member's_sign": {"agree": 3, "disagree": 0}, "on_each_pair's_order": {"agree": 1, "disagree": 1, "too_close_to_tell": 1}}, "PBE0-D3(BJ) against ωB97M-V": {"on_each_member's_sign": {"agree": 3, "disagree": 0}, "on_each_pair's_order": {"agree": 2, "disagree": 0, "too_close_to_tell": 1}, "mean_difference": -0.0867, "mean_absolute_difference_as_percent_of_the_mean_size": 0.9, "mean_absolute_difference_in_changes_between_members_as_percent_of_their_mean_size": 25.0}, "r²SCAN-D4 against ωB97M-V": {"on_each_member's_sign": {"agree": 3, "disagree": 0}, "on_each_pair's_order": {"agree": 2, "disagree": 0, "too_close_to_tell": 1}, "mean_difference": -0.117, "mean_absolute_difference_as_percent_of_the_mean_size": 1.2, "mean_absolute_difference_in_changes_between_members_as_percent_of_their_mean_size": 65.0}, "B2GP-PLYP-D3(BJ) against ωB97M-V": {"on_each_member's_sign": {"agree": 3, "disagree": 0}, "on_each_pair's_order": {"agree": 2, "disagree": 0, "too_close_to_tell": 1}, "mean_difference": 0.00667, "mean_absolute_difference_as_percent_of_the_mean_size": 0.2, "mean_absolute_difference_in_changes_between_members_as_percent_of_their_mean_size": 20.0}, "CCSD(T) against ωB97M-V": {"on_each_member's_sign": {"agree": 3, "disagree": 0}, "on_each_pair's_order": {"agree": 1, "disagree": 0, "too_close_to_tell": 2}, "mean_difference": 0.123, "mean_absolute_difference_as_percent_of_the_mean_size": 1.3, "mean_absolute_difference_in_changes_between_members_as_percent_of_their_mean_size": 105.0}}}, {"quantity": "the adiabatic ionisation energy, in eV", "methods_and_checks": ["Single points in PySCF, in a triple-zeta basis with diffuse functions (quadruple zeta for CCSD(T)), on ωB97X-D3(BJ) structures, with a shared spin–orbit shift and, unless the value is vertical, zero-point energy. A member may never have been made. Each ion has the lowest form that any start reached. Other isomers weren't searched for, and may lie lower. The check that follows covers only the members that are marked as within it. On 23 measured adiabatic ionisation energies of transition metals' compounds (small oxides, carbonyls, Cp compounds and three monofluorides), ωB97M-V is off by a mean of 0.22 eV (2.9%), which passes the limit of 5% that was set beforehand, as do its trends."], "members": [{"member": "CuCl(C2H4)", "note": "ωB97M-V is 0.52 eV from CCSD(T) for this value, so the main value is unsure. The double hybrid lies 1.03 eV outside the other functionals' range for this value. Either side may be wrong, as where one determinant describes a species badly. Its own record has more doubts.", "ωB97M-V": 9.44, "PBE0-D3(BJ)": 9.34, "r²SCAN-D4": 9.32, "B2GP-PLYP-D3(BJ)": 10.47, "CCSD(T)": 9.96}, {"member": "AgCl(C2H4)", "ωB97M-V": 9.41, "PBE0-D3(BJ)": 9.4, "r²SCAN-D4": 9.45, "B2GP-PLYP-D3(BJ)": 9.41, "CCSD(T)": 9.48}, {"member": "AuCl(C2H4)", "ωB97M-V": 9.65, "PBE0-D3(BJ)": 9.59, "r²SCAN-D4": 9.56, "B2GP-PLYP-D3(BJ)": 9.69, "CCSD(T)": 9.74}], "agreement": {"margin": 0.05, "all methods": {"on_each_member's_sign": {"agree": 3, "disagree": 0}, "on_each_pair's_order": {"agree": 1, "disagree": 2}}, "PBE0-D3(BJ) against ωB97M-V": {"on_each_member's_sign": {"agree": 3, "disagree": 0}, "on_each_pair's_order": {"agree": 2, "disagree": 0, "too_close_to_tell": 1}, "mean_difference": -0.0567, "mean_absolute_difference_as_percent_of_the_mean_size": 0.6, "mean_absolute_difference_in_changes_between_members_as_percent_of_their_mean_size": 37.5}, "r²SCAN-D4 against ωB97M-V": {"on_each_member's_sign": {"agree": 3, "disagree": 0}, "on_each_pair's_order": {"agree": 2, "disagree": 0, "too_close_to_tell": 1}, "mean_difference": -0.0567, "mean_absolute_difference_as_percent_of_the_mean_size": 0.9, "mean_absolute_difference_in_changes_between_members_as_percent_of_their_mean_size": 66.7}, "B2GP-PLYP-D3(BJ) against ωB97M-V": {"on_each_member's_sign": {"agree": 3, "disagree": 0}, "on_each_pair's_order": {"agree": 1, "disagree": 1, "too_close_to_tell": 1}, "mean_difference": 0.357, "mean_absolute_difference_as_percent_of_the_mean_size": 3.8, "mean_absolute_difference_in_changes_between_members_as_percent_of_their_mean_size": 429.2}, "CCSD(T) against ωB97M-V": {"on_each_member's_sign": {"agree": 3, "disagree": 0}, "on_each_pair's_order": {"agree": 1, "disagree": 1, "too_close_to_tell": 1}, "mean_difference": 0.227, "mean_absolute_difference_as_percent_of_the_mean_size": 2.4, "mean_absolute_difference_in_changes_between_members_as_percent_of_their_mean_size": 187.5}}}, {"quantity": "the adiabatic electron affinity, in eV", "methods_and_checks": ["Single points in PySCF, in a triple-zeta basis with diffuse functions (quadruple zeta for CCSD(T)), on ωB97X-D3(BJ) structures, with a shared spin–orbit shift and, unless the value is vertical, zero-point energy. A member may never have been made. Each ion has the lowest form that any start reached. Other isomers weren't searched for, and may lie lower. The check that follows covers only the members that are marked as within it. On 36 measured adiabatic electron affinities of transition metals' compounds (mostly oxides and carbonyls, with only two halides), ωB97M-V is off by a mean of 0.20 eV (9.8%), which passes the limit of 12% that was set beforehand, as do its trends."], "members": [{"member": "CuCl(C2H4)", "ωB97M-V": 0.49, "PBE0-D3(BJ)": 0.57, "r²SCAN-D4": 0.57, "B2GP-PLYP-D3(BJ)": 0.44, "CCSD(T)": 0.45}, {"member": "AgCl(C2H4)", "ωB97M-V": 0.65, "PBE0-D3(BJ)": 0.78, "r²SCAN-D4": 0.84, "B2GP-PLYP-D3(BJ)": 0.67, "CCSD(T)": 0.66}, {"member": "AuCl(C2H4)", "ωB97M-V": 0.77, "PBE0-D3(BJ)": 0.87, "r²SCAN-D4": 0.93, "B2GP-PLYP-D3(BJ)": 0.8, "CCSD(T)": 0.82}], "agreement": {"margin": 0.05, "all methods": {"on_each_member's_sign": {"agree": 3, "disagree": 0}, "on_each_pair's_order": {"agree": 3, "disagree": 0}}, "PBE0-D3(BJ) against ωB97M-V": {"on_each_member's_sign": {"agree": 3, "disagree": 0}, "on_each_pair's_order": {"agree": 3, "disagree": 0}, "mean_difference": 0.103, "mean_absolute_difference_as_percent_of_the_mean_size": 16.2, "mean_absolute_difference_in_changes_between_members_as_percent_of_their_mean_size": 17.9}, "r²SCAN-D4 against ωB97M-V": {"on_each_member's_sign": {"agree": 3, "disagree": 0}, "on_each_pair's_order": {"agree": 3, "disagree": 0}, "mean_difference": 0.143, "mean_absolute_difference_as_percent_of_the_mean_size": 22.5, "mean_absolute_difference_in_changes_between_members_as_percent_of_their_mean_size": 39.3}, "B2GP-PLYP-D3(BJ) against ωB97M-V": {"on_each_member's_sign": {"agree": 3, "disagree": 0}, "on_each_pair's_order": {"agree": 3, "disagree": 0}, "mean_difference": 0.0, "mean_absolute_difference_as_percent_of_the_mean_size": 5.2, "mean_absolute_difference_in_changes_between_members_as_percent_of_their_mean_size": 28.6}, "CCSD(T) against ωB97M-V": {"on_each_member's_sign": {"agree": 3, "disagree": 0}, "on_each_pair's_order": {"agree": 3, "disagree": 0}, "mean_difference": 0.00667, "mean_absolute_difference_as_percent_of_the_mean_size": 5.2, "mean_absolute_difference_in_changes_between_members_as_percent_of_their_mean_size": 32.1}}}, {"quantity": "the peak of the total cross section for ionisation by electrons, in Å²", "methods_and_checks": ["The binary-encounter-Bethe (BEB) model, on PySCF's Hartree–Fock orbitals with its threshold moved to DFT's ionisation energy, or on G₀W₀'s levels from ωB97X-D3(BJ). Both have core potentials beyond Ne. On 1 measured peak cross section of a transition metal's compound, BEB on Hartree–Fock's levels is off by 0.30 Å² (2.0%), but that is too few to judge."], "members": [{"member": "CuCl(C2H4)", "BEB on Hartree–Fock's levels": 10.9, "BEB on G₀W₀'s levels": 11.8}, {"member": "AgCl(C2H4)", "BEB on Hartree–Fock's levels": 13.4, "BEB on G₀W₀'s levels": 14.8}, {"member": "AuCl(C2H4)", "BEB on Hartree–Fock's levels": 14.0, "BEB on G₀W₀'s levels": 15.6}], "agreement": {"BEB on G₀W₀'s levels against BEB on Hartree–Fock's levels": {"on_each_member's_sign": {"agree": 3, "disagree": 0}, "on_each_pair's_order": {"agree": 3, "disagree": 0}, "mean_difference": 1.3, "mean_absolute_difference_as_percent_of_the_mean_size": 10.2, "mean_absolute_difference_in_changes_between_members_as_percent_of_their_mean_size": 22.6}}}, {"quantity": "the mean static electronic polarisability, in Å³", "methods_and_checks": ["ωB97M-V without its VV10 term, in PySCF, with all electrons in x2c-TZVPPall and diffuse functions. The polarisability is the electronic part alone, from the dipole in small static fields. The check that follows covers only the members that are marked as within it. On 16 measured polarisabilities (of hydrides, halides, three metallocenes and OsO4), ωB97M-V is off by a mean of 0.31 Å³ (3.6%), which passes the limit of 6% that was set beforehand, as do its trends."], "members": [{"member": "CuCl(C2H4)", "ωB97M-V": 9.44}, {"member": "AgCl(C2H4)", "ωB97M-V": 10.2}, {"member": "AuCl(C2H4)", "ωB97M-V": 10.7}]}]}